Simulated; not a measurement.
{"formula": "Lu3Y13O24", "space_group": "C2", "property": "spontaneous polarisation and its reversal", "method": {"name": "r²SCAN, by the Berry phase along a path from a relaxed non-polar structure, at 0 K", "program": "The DFT code, with our own scripts for that structure, the path, the branch and the barrier", "known_error": "In our tests on 22 ferroelectric phases, the polarisation at 0 K was typically 28% from the one measured at finite temperature and usually too high, by half or more in all five with barriers under 5 meV per atom. At worst it was 6.6 times the measured one in SrBi₂Ta₂O₉ and 3.5 times in Sn₂P₂S₆, or 1.9 and 2.3 times other published values, which we took up only after seeing those misses. No measurement tests the barrier or the field."}, "notes": ["The polarisation by this route is the change from the reference, a non-polar structure halfway to the reversed crystal, on the one branch that the Berry phase follows over 7 points of a path from there to the crystal, which are interpolated and not relaxed. It is the charge that this route carries, and one that moves other atoms, or turns whole molecules, can give another size or the opposite sign.", "The reference was relaxed with its symmetry held, and is given with its own axes, origin and order of sites.", "The shifts of the crystal's sites run from the reference to the crystal, and are measured from the mean of the O atoms.", "The reference is the top of the path. Another route could be easier.", "The ideal field comes from the path's steepest slope of the energy against the polarisation, with the whole crystal turning over at once. Real crystals switch at far lower fields, by moving the walls between domains, if they don't break down first.", "Of five far references that were found, DFT was given only the two that a learned potential, PET-OMat, chose after relaxing each itself. No value here is the potential's.", "Beside a near reference, a far one is taken for the top of the polar well only where a firm path with a low barrier leads to it.", "The remaining notes are on the crystal's structure and ground state.", "The gap in r²SCAN is typically 20 to 30% too narrow, by our tests."], "caution": "Some of these results are doubtful; see the notes after them.", "values": {"spontaneous_polarisation_μC_per_cm2": null, "switching_barrier_upper_bound_meV_per_atom": 163, "polar_well_depth_upper_bound_meV_per_atom": 163, "ideal_switching_field_upper_bound_MV_per_cm": 64.5, "polarisation_by_this_route_μC_per_cm2": 57.3, "its_components_along_the_axes_μC_per_cm2": {"b": 57.3}, "quanta_between_branches_μC_per_cm2": {"b": 28.7}, "shifts_along_the_polarisation_Å": {"Lu1": 0.09, "Lu2": 0.44, "Y1": 0.11, "Y2": 0.35, "Y3": 1.2, "Y4": 0.21, "Y5": 0.23, "Y6": 0.43, "Y7": 0.64, "Y8": 0.67, "O1": 0.1, "O2": 0.27, "O3": 0.14, "O4": 0.18, "O5": 0.43, "O6": -0.59, "O7": -0.63, "O8": 0.44, "O9": 0.49, "O10": -0.67, "O11": -0.72, "O12": 0.57}, "reference_band_gap_eV": 3.87, "reference_energy_above_the_crystal_meV_per_atom": 163, "reference_structure": {"space_group": "F222", "cell": {"a": 9.306, "b": 15.73, "c": 15.965}, "sites": [["Lu", "4a", 0, 0, 0], ["Lu", "8g", 0, 0, 0.271], ["Y", "4b", 0, 0, 0.5], ["Y", "8f", 0, 0.2262, 0], ["Y", "8j", 0.04, 0.25, 0.25], ["Y", "16k", 0.2288, 0.1356, 0.3901], ["Y", "16k", 0.2298, 0.1185, 0.8624], ["O", "8f", 0, 0.3644, 0], ["O", "8g", 0, 0, 0.1376], ["O", "8h", 0.25, 0.25, 0.5997], ["O", "8i", 0.25, 0.1478, 0.25], ["O", "16k", 0.095, 0.1305, 0.7418], ["O", "16k", 0.1046, 0.2417, 0.1203], ["O", "16k", 0.1483, 0.0046, 0.377], ["O", "16k", 0.1504, 0.1096, 0.9946]]}}, "structure": {"cell": {"a": 14.93, "b": 10.558, "c": 10.562, "beta": 134.95}, "sites": [["Lu", "2a", 0, 0, 0], ["Lu", "4c", 0.2496, 0.0335, 0.5321], ["Y", "2a", 0, 0.502, 0], ["Y", "2b", 0, 0.0647, 0.5], ["Y", "2b", 0, 0.5656, 0.5], ["Y", "4c", 0.0315, 0.2825, 0.7822], ["Y", "4c", 0.033, 0.7838, 0.2826], ["Y", "4c", 0.2493, 0.0328, 0.0323], ["Y", "4c", 0.2483, 0.2821, 0.2506], ["Y", "4c", 0.2503, 0.784, 0.2519], ["O", "4c", 0.1067, 0.1515, 0.0104], ["O", "4c", 0.1088, 0.4128, 0.7073], ["O", "4c", 0.1105, 0.6533, 0.2095], ["O", "4c", 0.1107, 0.9132, 0.5118], ["O", "4c", 0.1187, 0.8817, 0.9805], ["O", "4c", 0.1209, 0.6857, 0.7612], ["O", "4c", 0.1217, 0.1824, 0.4787], ["O", "4c", 0.1215, 0.3848, 0.2653], ["O", "4c", 0.1516, 0.1425, 0.7814], ["O", "4c", 0.151, 0.9285, 0.2814], ["O", "4c", 0.1516, 0.4231, 0.0222], ["O", "4c", 0.1528, 0.6403, 0.5207]], "relaxed_in": "r²SCAN", "starting_structure": "a guess, made by putting other elements into another crystal's structure, and relaxing or resizing it with learned potentials"}, "ground_state": {"method": "r²SCAN", "program": "dft", "energy_above_hull_meV_per_atom": 2, "magnetic_order": "none"}, "notes_on_the_results": {"notes": ["The polarisation is given as this route's and not as the crystal's, since the crystal nearly has a centre of symmetry but for the order of its elements. The route takes ions to other sites, and the crystal's own distortion may give far less.", "The path has a gap at every point that was calculated.", "The search went on to far references, which take a large shear, or a shift of over 1.2 Å for some atom or 0.56 Å as a root mean square. Their paths' values are printed only for comparison, since a real crystal may well not switch by so long a route.", "A far one, in space group F222, lies 314 meV per atom above the crystal. Its unrelaxed path's barrier is 314 meV per atom, and it carries 14.5 μC/cm².", "A far one, in space group P-1, lies 0.3 meV per atom above the crystal. Its unrelaxed path's barrier is 428 meV per atom, and it carries 0.1 μC/cm²."]}, "run_times": {"this_property": ["r²SCAN relaxation, 7 runs (40 atoms): from 14 s (18 k-points, 2 steps) to 48 s (3×3×3 k-mesh, 11 steps) on 16 vCPUs (AMD EPYC), summing to 3.6 min.", "r²SCAN single point, 4 runs (40 atoms, 4×4×4 k-mesh): 22 to 33 s each on 16 vCPUs (AMD EPYC), summing to 1.8 min.", "r²SCAN single point with band energies, 7 runs (40 atoms): from 20 s (16 k-points, bands at 8 k-points) to 43 s (16 k-points, bands at 48 k-points) on 16 vCPUs (AMD EPYC), summing to 3.5 min.", "r²SCAN single point with Berry-phase polarisation, 2 runs (40 atoms, 3×3×3 k-mesh): 5.4 to 5.8 min each on 4 vCPUs (AMD EPYC).", "r²SCAN single point with Berry-phase polarisation, 25 runs (40 atoms, 3×3×3 k-mesh): 1.8 to 3.4 min each on 16 vCPUs (AMD EPYC), summing to 58 min.", "The learned potential PET-OMat, screening of polarisation-switching paths (40 atoms, 5 paths): 36 s on 4 vCPUs (AMD EPYC).", "Together these used 19 vCPU-hours."]}}